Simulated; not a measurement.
{"formula": "CsSO3F", "space_group": "P2_1/c", "property": "band gap", "method": {"name": "HSE06, without phonons or spin–orbit coupling, but for the values that name the coupling", "program": "dft"}, "notes": ["Coordinates of k are in the reciprocal axes of the conventional cell."], "caution": "The crystal's structure or ground state is in some doubt; see the notes after the results.", "values": {"band_gap_eV": 7.42, "gap_type": "direct", "valence_top_at": "Γ", "conduction_bottom_at": "Γ", "least_direct_gap_eV": 7.42, "band_gap_with_spin_orbit_eV": 7.42}, "structure": {"cell": {"a": 7.935, "b": 7.89, "c": 8.14, "beta": 118.2}, "sites": [["Cs", "4e", 0.2358, 0.1096, 0.2419], ["S", "4e", 0.2383, 0.5915, 0.2326], ["O", "4e", 0.0967, 0.7127, 0.1144], ["O", "4e", 0.1855, 0.0094, 0.8492], ["O", "4e", 0.336, 0.4997, 0.149], ["F", "4e", 0.4064, 0.7123, 0.3817]], "relaxed_in": "r²SCAN", "starting_structure": "a calculated one from the Materials Project"}, "ground_state": {"method": "r²SCAN", "program": "dft", "energy_above_hull_meV_per_atom": 0, "band_gap_eV": 6.28, "magnetic_order": "none"}, "notes_on_the_results": {"notes": ["The valence bands are as high at a point near k = (0, 0.25, 0), to within 0.01 eV.", "Spin–orbit coupling doesn't change the gap in r²SCAN on this structure, and so is taken not to change HSE06's.", "The remaining notes are on the crystal's structure and ground state.", "The crystal's relaxation moved far from the starting structure."], "on_the_method": {"known_error": "In our tests on 19 crystals other than halides to which it gave over 6 eV, HSE06 missed the measured gap, mostly an edge of absorption, by 0.65 eV on average, and was usually too narrow."}}, "run_times": {"this_property": ["HSE06 single point with band energies (24 atoms, 20 k-points, bands at 7 k-points): 39 s on 16 vCPUs (AMD EPYC).", "r²SCAN+SOC single point with band energies (24 atoms, 3×3×3 k-mesh, with a search for the band edges over many further k-points): 26 s on 16 vCPUs (AMD EPYC).", "Together these used 17 vCPU-minutes.", "Of these, the runs added for a study of the band edges with spin–orbit coupling (methods run: r²SCAN+SOC) used 6.9 vCPU-minutes.", "A calculation may also rest on runs that weren't added for it."]}}